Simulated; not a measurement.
{"formula": "Ce2O3", "space_group": "P-3m1", "property": "relaxed structure and ground state", "method": {"name": "BLYP", "program": "dft", "in_general": "The crystal is relaxed with density functional theory in a plane-wave PAW code, using BLYP, a GGA functional, with spin. DFT starts from a learned potential's guess (PET-MAD or PET-OMat) where that lies near the starting structure, and from the starting structure too where the guess goes far. A few collinear magnetic orders are tried wherever a moment survives, and the relaxation keeps the starting symmetry unless such an order lowers it. All this is at 0 K, for perfectly ordered crystals, without zero-point energy, spin–orbit coupling, a Hubbard U or long-range dispersion forces.", "caveats": ["The ground state's runs didn't search the filling of the open d or f shell, so a state of lower energy, perhaps with a gap, may have been missed.", "A structure of 1926 has it in P321. This is the accepted one, in P-3m1."]}, "notes": ["Ce's 4f electrons are in the valence. Functionals often place such levels poorly, and we haven't tested BLYP on them."], "structure": {"cell": {"a": 3.889, "c": 6.213}, "sites": [["Ce", "2d", "1/3", "2/3", 0.2461], ["O", "1a", 0, 0, 0], ["O", "2d", "1/3", "2/3", 0.6448]], "relaxed_in": "BLYP", "starting_structure": "a calculated one from the Materials Project", "before_relaxation": {"space_group": "P-3m1", "cell": {"a": 3.871, "c": 5.896}, "sites": [["Ce", "2d", "1/3", "2/3", 0.2387], ["O", "1a", 0, 0, 0], ["O", "2d", "1/3", "2/3", 0.6489]]}}, "values": {"volume_Å3_per_atom": 16.28, "density_g_per_cm3": 6.7, "formation_energy_eV_per_atom": -3.457, "band_gap_eV": 0.0, "magnetic_order": "ferromagnetic", "net_spin_moment_μB_per_formula_unit": 2.0, "largest_atomic_spin_moment_μB": 0.86}, "notes_on_the_results": {"notes": ["Relaxed Ce₂O₃: space group P-3m1, 5 atoms in the primitive cell, 16.28 Å³ per atom, 6.70 g/cm³", "Neighbours: Ce has 7 O (3 at 2.35, 1 at 2.48 and 3 at 2.72 Å). O1 has 6 Ce at 2.72 Å. O2 has 4 Ce (3 at 2.35 and 1 at 2.48 Å). The shortest Ce–Ce distance is 3.79 Å.", "Formation energy: −3.457 eV per atom, from fcc Ce (space group Fm-3m) and O₂ molecules.", "Magnetism: ferromagnetic, with a net moment of 2.00 μB per formula unit (μ₀M = 0.286 T). The pairs that O bridges at over 140° are Ce–O–Ce at 5.43 Å (180°). The moments within atomic spheres, whose radii are about 0.4 of each atom's shortest bond and so grow with it, are Ce 0.86 μB.", "This is the lowest state found from 13 collinear starts. On the structure relaxed from parallel spins, rougher runs with fewer k-points give the states these energies in meV per Ce, by the share of Ce–Ce pairs that are opposed: parallel, 0; all at 3.79 Å, all at 3.87 Å and all at 5.43 Å, +9.4; 1/3 at 3.79 Å, 2/3 at 3.87 Å and all at 5.43 Å, +14.3; 2/3 at 3.79 Å, 2/3 at 3.87 Å and none at 5.43 Å, +15.0. With each relaxed and with the full k-points, the best other state lies 4.5 meV per Ce higher. The list leaves out further states, from +22 up.", "Band gap (BLYP): none, so it is a metal. The density of states at the Fermi level, averaged over about 0.1 eV, is 2.42 per eV per atom. Its spin polarisation is 100%, in favour of the majority spin. It is a half-metal: the minority spin has a gap of 3.76 eV, with the Fermi level 3.38 eV above the gap's lower edge."]}, "run_times": {"this_calculation": ["BLYP single point, 17 runs: from 1 s (5 atoms, 288 k-points, light settings) to 80 s (10 atoms, 144 k-points, spin-polarised, light settings) on 4 vCPUs, summing to 6.5 min.", "BLYP single point (10 atoms, 144 k-points, spin-polarised, light settings): 50 s on 16 vCPUs (AMD EPYC).", "BLYP relaxation, 2 runs (5 atoms, spin-polarised): 40 s (600 k-points, 10 steps) and 1.7 min (576 k-points, 6 steps) on 4 vCPUs.", "BLYP single point with band energies (5 atoms, 1,352 k-points, bands at 323 k-points, spin-polarised): 20 s on 16 vCPUs (Intel Xeon).", "BLYP single point with band energies (5 atoms, 1,352 k-points, bands at 65 k-points, spin-polarised): 13 s on 4 vCPUs (AMD EPYC).", "Together these used 55 vCPU-minutes."]}}